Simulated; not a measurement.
{"formula": "MgSiO3", "space_group": "Pnma", "property": "surface energy and band edges", "of": {"face": "(0 1 0)", "terminations": ["O, with Si at 0.37 Å beneath it as cut", "MgO, with O at 1.36 Å beneath it as cut"]}, "method": {"name": "r²SCAN on a slab, with HSE06 for the band edges that are marked so", "program": "dft", "known_error": "In our tests on ten faces, ionisation energies were on average 0.4 eV off in HSE06 and 0.8 in r²SCAN, and up to 1.1 and 1.7 too low (MgO), and seven faces' affinities 0.3 and 0.4 eV off on average, and up to 0.9 and 1.2; the surface energy is untested."}, "notes": ["The band edges are the crystal's own, and leave out the face's states in the gap, which either side may hold.", "The cut breaks 25.5 Mg–O (2.06 to 2.43 Å) and 8.5 Si–O (1.80 Å) bonds per nm², for the two new faces together.", "The slab's two sides differ, so its energy and stress are their means, and any pair of numbers is in the order of the terminations.", "The slab is bare and stoichiometric. A learned potential (PET-OMat) chose its cut and starting positions, from which r²SCAN relaxed it, with its middle held. A reconstruction may have been missed.", "The remaining notes are on the crystal's structure and ground state.", "The measured crystal that matches it was made under high pressure, and may be only metastable at normal pressure.", "A real form can lie above another if it is made at high pressure or temperature. DFT can also misrank two forms, as r²SCAN puts rutile above anatase, and hcp Co above bcc.", "The gap in r²SCAN is typically 20 to 30% too narrow, by our tests."], "caution": "Some of these results are doubtful; see the notes after them.", "values": {"mean_surface_energy_J_per_m2": 1.54, "ionisation_energy_eV": [7.98, 5.71], "electron_affinity_eV": [1.1, -1.17], "ionisation_energy_hse06_eV": [8.8, 6.47], "electron_affinity_hse06_eV": [0.86, -1.47], "filled_surface_states_above_valence_top_eV": 0.3, "empty_surface_states_below_conduction_bottom_eV": 2.26, "mean_tensile_surface_stress_averaged_over_directions_N_per_m": -1.8, "outer_atoms_move_out_from_slab_middle_A": [{"O": 0.12}, {"Mg": -0.2, "O": -0.01}]}, "structure": {"cell": {"a": 4.933, "b": 6.899, "c": 4.774}, "sites": [["Mg", "4c", 0.0576, 0.25, 0.4849], ["Si", "4a", 0, 0, 0], ["O", "4c", 0.466, 0.25, 0.6034], ["O", "8d", 0.2015, 0.5534, 0.6965]], "relaxed_in": "r²SCAN", "starting_structure": "a measured one from the Crystallography Open Database", "slab": {"atoms": 60, "thickness_A": 20.7, "surface_cell": {"a": 4.77, "b": 4.93, "gamma": 90.0}}}, "ground_state": {"method": "r²SCAN", "program": "dft", "energy_above_hull_meV_per_atom": 201, "magnetic_order": "none"}, "notes_on_the_results": {"notes": ["The lowest of the face's empty states lies only 1.09 eV under the lower of the two vacuum levels. If it's on that side, it may reach well outside the face.", "The face's states suggest that broken Si–O bonds are left dangling, and a face that rebonds can have a far lower energy and other band edges.", "The gap is wider than any in our tests, so the band edges may be off by more than in those.", "The surface stress isn't converged with thickness: a thinner slab gives -1.1 N/m.", "The remaining notes are on the crystal's structure and ground state.", "The crystal lies 201 meV per atom above another structure of this formula, a measured one (COD 1548551) in space group P2_1/c."]}, "run_times": {"this_property": ["The learned potential PET-OMat, first guess at the structure, which DFT may not use (20 atoms): 9 s on 4 vCPUs (Intel Xeon).", "The learned potential PET-OMat, screening and relaxations of candidate slabs, 4 runs: from 2.2 min (at most 128 atoms, 1 face) to 15 min (at most 128 atoms, 12 faces) on 16 vCPUs (AMD EPYC), summing to 22 min.", "r²SCAN relaxation in a fixed cell (60 atoms, 12 k-points, cell with vacuum, 7 steps): 70 s on 4 vCPUs (AMD EPYC 9R45).", "r²SCAN single point (60 atoms, 15 k-points, cell with vacuum): 19 s on 16 vCPUs (AMD EPYC).", "r²SCAN single point, 2 runs (20 atoms, 90 k-points): 4 to 19 s each on 4 vCPUs (AMD EPYC).", "r²SCAN relaxation in a fixed cell, 5 runs (cell with vacuum): from 13 s (40 atoms, 16 k-points, 5 steps) to 71 s (120 atoms, 8 k-points, 8 steps) on 16 vCPUs (AMD EPYC), summing to 3.3 min.", "r²SCAN single point, 6 runs (cell with vacuum): from 13 s (40 atoms, 25 k-points) to 52 s (120 atoms, 10 k-points) on 16 vCPUs, summing to 2.7 min.", "r²SCAN single point, 4 runs: from 7 s (20 atoms, 100 k-points) to 35 s (80 atoms, 3 k-points, cell with vacuum) on 4 vCPUs (AMD EPYC), summing to 92 s.", "r²SCAN single point with band energies, 3 runs (cell with vacuum): from 40 s (60 atoms, 25 k-points, bands at 28 k-points) to 1.7 min (120 atoms, 10 k-points, bands at 18 k-points) on 16 vCPUs (AMD EPYC), summing to 3.6 min.", "r²SCAN single point with band energies, 2 runs (20 atoms, bands at 1 k-point): 7 s (32 k-points) and 7 s (54 k-points) on 4 vCPUs (AMD EPYC).", "HSE06 single point with band energies (20 atoms, 32 k-points, bands at 1 k-point): 11 s on 16 vCPUs (AMD EPYC).", "HSE06 single point, 3 runs (cell with vacuum): from 31 s (40 atoms, 9 k-points) to 1.9 min (80 atoms, 3 k-points) on 16 vCPUs, summing to 3.3 min.", "Together these used 9.5 vCPU-hours.", "These runs were for 3 cuts of its faces together."]}}